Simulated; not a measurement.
{"formula": "NiIr", "space_group": "Pnma", "property": "electric field gradients and quadrupole couplings", "method": {"name": "r²SCAN", "program": "our DFT code", "known_error": "These runs use our DFT code's usual PAW data, as the ground state did."}, "notes": ["The gradients are for atoms at rest. Vzz is the tensor's principal value of largest size. A coupling is the size of eQVzz/h, for the isotope's tabulated quadrupole moment Q (Stone, IAEA, INDC(NDS)-0833, 2021).", "Spin–orbit coupling is left out, which can move the gradients at and beside Ir. In our tests it moved some heavy elements' by next to nothing, and Bi's in Bi₂Se₃ by over half.", "The gradients are those of the magnetic state, whose order, uneven filling of the orbitals or slight distortion can give a site a gradient or an asymmetry that the structure's symmetry forbids. Where it makes a site's atoms differ, the largest is given. An NQR line leaves out the hyperfine field of that order, which would split it."], "caution": "Some of these results are doubtful; see the notes after them.", "structure": {"cell": {"a": 4.527, "b": 4.272, "c": 5.15}, "sites": [["Ni", "4c", 0.0863, 0.25, 0.128], ["Ir", "4c", 0.0891, 0.25, 0.6281]], "relaxed_in": "r²SCAN", "starting_structure": "a calculated one from the Alexandria database"}, "values": {"sites": {"Ni": {"Vzz_1e21_V_per_m2": 1.16, "asymmetry": 0.33, "isotope": "61Ni", "quadrupole_coupling_size_MHz": 4.54, "highest_NQR_line_MHz": 2.31}, "Ir": {"Vzz_1e21_V_per_m2": 2.69, "asymmetry": 0.61, "Vzz_axis": "at 32° to its shortest bond (to Ni)", "isotope": "191Ir", "quadrupole_coupling_size_MHz": 53.0, "highest_NQR_line_MHz": 28.1}}}, "ground_state": {"method": "r²SCAN", "program": "our DFT code", "energy_above_hull_meV_per_atom": 64, "magnetic_order": "ferromagnetic", "kind_of_order_is_decided_in_this_method": false}, "notes_on_the_results": {"notes": ["By Löwdin's projections in our DFT code, Ir's d orbitals hold 7.93 electrons, and dxy + dx²−y² − (dxz + dyz)/2 − dz² is +0.06, with z along the axis of Vzz. These counts move charge from anions to cations, so they compare only between sites with like neighbours, and to about 0.03 electron. A positive imbalance makes Vzz more positive, but uneven p orbitals, which aren't counted, often outweigh it.", "The gradient at Ir is less sure than the known error says.", "The gradient at Ni is less sure than the known error says. In our repeats of gradients over 0.3 × 10²¹ V/m² that passed our other checks, our DFT code's and VASP's sizes differed by over a quarter at 17 of 48 sites of Ni, against 4% of the sites of most other elements.", "At Ni, a coarser mesh of k-points may change the gradient by up to a quarter, or by 0.04 × 10²¹ V/m² where it is small.", "The remaining notes are on the crystal's structure and ground state.", "The crystal lies 64 meV per atom above another structure of this formula, one from Alexandria in space group I4_1/amd.", "The magnetic order is undecided, since the lowest states are too close to rank with confidence. DFT often gives a metal weak moments that the real one lacks, so this one's may not be real.", "Spin–orbit coupling takes the ground state's largest spin moment from 0.34 to 0.21 μB."]}, "run_times": {"this_property": ["Our DFT code, r²SCAN single point with electric field gradients (8 atoms, 3,744 k-points, spin-polarised): 2.3 min on 16 vCPUs (Intel Xeon).", "Our DFT code, r²SCAN single point with electric field gradients on a coarser k-mesh as a check (8 atoms, 1,800 k-points, spin-polarised): 1.9 min on 16 vCPUs (Intel Xeon).", "Our DFT code, r²SCAN single point (8 atoms, 864 k-points, spin-polarised): 34 s on 16 vCPUs (AMD EPYC).", "Together these used 77 vCPU-minutes."]}}